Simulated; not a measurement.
{"formula": "K3Na2AuP2", "space_group": "P6_3/mmc", "property": "Mössbauer parameters", "of": {"nucleus": "197Au"}, "method": {"name": "r²SCAN+rVV10", "program": "dft", "known_error": "Those of linear gold(I) were 11 to 38% too small, and those of square-planar gold(III) up to 1.9 mm/s off, most of all where the measured one is near zero."}, "notes": ["Spin–orbit coupling is left out, which can move the gradients at and beside Au. In our tests it moved some heavy elements' by next to nothing, and Bi's in Bi₂Se₃ by over half.", "The line was fitted to shifts from −1.47 to +2.45 mm/s, so one outside that range may be further off."], "caution": "The crystal's structure or ground state is in some doubt; see the notes after the results.", "structure": {"cell": {"a": 5.271, "c": 18.795}, "sites": [["K", "2c", "1/3", "2/3", 0.25], ["K", "4f", "1/3", "2/3", 0.0497], ["Na", "4e", 0, 0, 0.1445], ["Au", "2d", "1/3", "2/3", 0.75], ["P", "4f", "1/3", "2/3", 0.6237]], "relaxed_in": "r²SCAN+rVV10", "starting_structure": "a calculated one, made by putting other elements into a structure from the Materials Project or the Crystallography Open Database and relaxing it with the learned potential PET-OMat"}, "values": {"sites": {"Au": {"isomer_shift_mm_per_s": null, "quadrupole_splitting_mm_per_s": -7.17, "Vzz_1e21_V_per_m2": -67.6, "asymmetry": 0, "Vzz_axis": "along c (towards a neighbouring P)"}}}, "ground_state": {"method": "r²SCAN+rVV10", "program": "dft", "energy_above_hull_meV_per_atom": 18, "magnetic_order": "none"}, "notes_on_the_results": {"notes": ["The parameters are for atoms at rest. Velocities are for the γ ray of 77.3 keV. The splitting has the sign of eQVzz, for the ground level's tabulated quadrupole moment Q of +547 mb (Stone, IAEA, INDC(NDS)-0833, 2021).", "At Au the isomer shift comes out as +4.87 mm/s.", "By Löwdin's projections in the DFT code, Au's d orbitals hold 9.71 electrons, and dxy + dx²−y² − (dxz + dyz)/2 − dz² is +0.21, with z along the axis of Vzz. These counts move charge from anions to cations, so they compare only between sites with like neighbours, and to about 0.03 electron. A positive imbalance makes Vzz more positive, but uneven p orbitals, which aren't counted, often outweigh it.", "The isomer shift is against a source in Pt, from the density at the nucleus by a straight line that is fitted to the measured shifts of 12 sites. It misses those by nearly a fifth of their range, so the shift isn't given as a value.", "The remaining notes are on the crystal's structure and ground state.", "At its size, the gap in r²SCAN+rVV10 is typically 20 to 40% too narrow, by our tests, and can be under half the real one."]}, "run_times": {"this_property": ["r²SCAN+rVV10 single point with electric field gradients (16 atoms, 98 k-points): 19 s on 4 vCPUs (Intel Xeon).", "r²SCAN+rVV10 single point (16 atoms, 98 k-points): 68 s on 4 vCPUs (Intel Xeon).", "Together these used 5.8 vCPU-minutes."]}}